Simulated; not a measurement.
{"formula": "CaNiSn3", "space_group": "Cmmm", "property": "optical response and colour of a metal", "method": {"name": "r²SCAN", "program": "dft", "known_error": "In our tests on 21 metals, its reflectance near 633 nm missed the measured one by 4 percentage points in the median, but by 19 to 28 in copper, TiN and AuAl₂, and in an earlier test by 38 in VN."}, "notes": ["The spectrum is that of independent particles, without local fields or spin–orbit coupling. The free electrons' damping isn't calculated, but taken as 0.1 eV. The transitions between bands are smeared by 0.1 eV, and their lifetimes, which would smooth peaks and dips, are left out.", "A reflectance is a flat surface's at normal incidence, and the colour is that of its mirror reflection in daylight. They and ε are means over polarisations. The film is free-standing and has that mean ε, and the sunlight is AM1.5G. The sphere is far smaller than the wavelength, and a value for a range is a mean over photon energy.", "The lowest plasmon is taken as the first energy at which ε₁ rises through zero with an ε₂ under 2, or under 5 if that zero is sharp. The strongest peak of energy loss can lie far higher. Over 8 eV ε₁ often grazes zero, so the plasmon can be many eV wide, and another zero could have counted. Its energy hasn't been tested against measurement."], "caution": "The crystal's structure or ground state is in some doubt; see the notes after the results.", "values": {"unscreened_plasma_energy_of_free_electrons_eV": 4.11, "least_unscreened_plasma_energy_over_polarisations_eV": 2.36, "polarisation_of_plasmon_and_onset": "along c", "lowest_plasmon_eV": 13.57, "interband_onset_eV": null, "reflectance_percent": {"450 nm": 51, "550 nm": 51, "633 nm": 51, "650 nm": 51}, "permittivity_at_633_nm": {"ε1": 4.4, "ε2": 21}, "interband_ε2": {"0.5 eV": 40, "0.75 eV": 24, "1 eV": 22, "1.25 eV": 19, "1.5 eV": 18, "2 eV": 21, "3 eV": 14, "5 eV": 7.1}, "colour_CIELAB": {"L*": 77, "a*": 0, "b*": 0, "C*": 0}, "sunlight_absorbed_by_an_opaque_piece_percent": 45, "daylight_through_a_10_nm_film_percent": 23, "width_of_hyperbolic_range_eV": 0.0, "absorption_of_a_small_sphere_in_water_um2_per_um3": {"400 to 700 nm": 15, "700 to 1350 nm": 6.6}, "mean_interband_ε2_from_800_to_2500_nm": 23}, "structure": {"cell": {"a": 4.463, "b": 23.967, "c": 4.479}, "sites": [["Ca", "4i", 0, 0.1684, 0], ["Ni", "4j", 0, 0.3896, 0.5], ["Sn", "4i", 0, 0.4401, 0], ["Sn", "4j", 0, 0.0602, 0.5], ["Sn", "4j", 0, 0.2864, 0.5]], "relaxed_in": "r²SCAN", "starting_structure": "a calculated one from the Alexandria database"}, "ground_state": {"method": "r²SCAN", "program": "dft", "energy_above_hull_meV_per_atom": 0, "magnetic_order": "none"}, "notes_on_the_results": {"notes": ["The free electrons' plasma energy is 4.11 eV (4.4 along a, 2.4 along b and 5.1 along c). The plasmon is given for light polarised along c, where the crystal conducts best. That polarisation's ε₁ first rises through zero at 1.47 eV, but with an ε₂ of 14 that is too damped to count as a plasmon. The lowest zero that is sharp, or has little loss, is the plasmon at 13.57 eV.", "For light polarised along c, the ε₂ of the transitions between bands is already over 1 at 0.3 eV, the lowest energy that is looked at, so no onset is given. A clear window, in which it stays under 1 just above the plasmon, is looked for only where the plasmon lies under 5 eV.", "At 633 nm, depending on the polarisation, it reflects 50% along a, 56% along b and 48% along c, a contrast of 8 points.", "The absorption of a small sphere of it in water has no strong, clear peak between 0.5 and 5 eV, but rises to 71 μm² per μm³ by 5 eV. The sphere's plasmon needs ε₁ near −3.5 and a small ε₂.", "From 2.14 eV to 3.83 eV, ε₁ is negative for one polarisation and positive for another, and that is the widest of several such stretches. But to count as hyperbolic it has to be larger in size than ε₂ in both, and no such range is 0.05 eV wide. Within that stretch it comes nearest at 2.42 eV, where ε is 2.3 + 20i along a, −4.3 + 21i along b and 2.7 + 13i along c.", "The remaining notes are on the crystal's structure and ground state.", "Learned potentials relaxed some other structures of this formula and put them higher, and DFT didn't calculate them, so one may still be lower."]}, "run_times": {"this_property": ["r²SCAN single point with independent-particle optics (10 atoms, 240 k-points, 159 bands, k·p interpolation between the k-points): 3.3 min on 4 vCPUs (AMD EPYC)."]}}